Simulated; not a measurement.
{"formula": "SrMnTa2N4", "space_group": "Cmcm", "property": "magnetic moments under pressure", "method": {"name": "r²SCAN, from cells of slightly less and more volume with the shape and atoms relaxed, at 0 K", "program": "dft", "known_error": "In our tests of r²SCAN on three strongly magnetic metals, the net moment's fall with pressure was within 12% of the measured one in two of them, but three times too small in YFe₂, and in 29 crystals whose d ln m/d ln V was 1 or more, another meta-GGA found no magnetic order in half, and typically differed by a factor of two in the rest."}, "notes": ["The values leave out spin–orbit coupling.", "The remaining notes are on the crystal's structure and ground state.", "r²SCAN can give a metal moments that are too large, or that the real one lacks, and can choose the wrong order."], "caution": "The crystal's structure or ground state is in some doubt; see the notes after the results.", "values": {"log_moment_slope_with_log_volume": 1.52, "hydrostatic_bulk_modulus_GPa": 203}, "structure": {"cell": {"a": 3.193, "b": 10.921, "c": 10.943}, "sites": [["Sr", "4c", 0, 0.1013, 0.25], ["Mn", "4c", 0, 0.8315, 0.25], ["Ta", "8f", 0, 0.3705, 0.0479], ["N", "4a", 0, 0, 0], ["N", "4c", 0, 0.4287, 0.25], ["N", "8f", 0, 0.2686, 0.6057]], "relaxed_in": "r²SCAN", "starting_structure": "a calculated one from the Alexandria database"}, "ground_state": {"method": "r²SCAN", "program": "dft", "energy_above_hull_meV_per_atom": 115, "magnetic_order": "antiferromagnetic"}, "notes_on_the_results": {"notes": ["With 2% less and more volume (steps of 0.02 in ln V), and the shape and atoms relaxed, in the same magnetic order, the pressure changes by +4.26 and −3.84 GPa, which is a bulk modulus of 203 GPa. Each 1% of volume changes a by 0.38%, b by 0.25% and c by 0.37%.", "The integral of the spin density's size, which is 0.47 μB per atom, changes by −3.09% when squeezed and by +3.01% when stretched, so d ln m/d ln V is 1.52.", "The remaining notes are on the crystal's structure and ground state.", "In its magnetic order, a distortion strains the crystal by up to 0.4% and shifts atoms by up to 0.06 Å, which is averaged out in the structure that is given.", "The ground state's bands, in r²SCAN, touch or overlap only slightly, and that functional can close a real gap."]}, "run_times": {"this_property": ["r²SCAN relaxation in a fixed cell, 7 runs (32 atoms, 240 k-points, spin-polarised): from 3.6 min (5 steps) to 9.1 min (6 steps) on 16 vCPUs (Intel Xeon), summing to 45 min."]}}